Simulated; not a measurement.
{"series": "Capture at the levels of Al_Zr–W_Hf in Hf₀.₅Zr₀.₅O₂ in hafnia's polar orthorhombic form, with Hf and Zr in alternate (001) planes", "what_changes": "the charge", "about": "These values are gathered from the members' own records, and the series may have further members that aren't given here. A pair of members is compared in the methods that have both. The methods disagree on it if two put it in opposite orders, each by more than any stated margin, and it's otherwise too close to tell if one is within that margin. Signs are counted likewise. A percentage is null where the mean size is within the margin. Agreement between methods doesn't show that they're right.", "quantities": [{"quantity": "the level above the valence band, in eV", "methods_and_checks": ["DFT, in supercells of 120 to 224 sites, with the screened hybrid HSE06, r²SCAN with 1/ε∞ of exact exchange (DD-r²SCAN), the middle-range hybrid HISS and plain r²SCAN. Each has its own band edges and its own curves, along the line between the two charges' minima. A small v is a vacancy. HSE06's levels passed their lab check, missing 55 measured ones, mostly in Si, Ge and GaN, by 0.13 eV on average (10% of the gap), while HISS's and r²SCAN's failed it. HSE06's differences within a host missed by 0.14 eV, nearly their own mean size, its only three in oxides were about 0.4 eV too shallow, and no gate oxide or silicon nitride was checked."], "members": [{"member": "(+2/+1)", "DD-r²SCAN": 1.17, "HISS": 1.31, "r²SCAN": 0.1}, {"member": "(+1/0)", "HSE06": 3.37, "DD-r²SCAN": 3.64, "HISS": 3.73, "r²SCAN": 2.75}, {"member": "(-2/-3)", "HSE06": 5.1, "DD-r²SCAN": 5.55, "HISS": 5.95, "r²SCAN": 4.22}]}, {"quantity": "the mean of the two charges' relaxation energies, in eV", "methods_and_checks": ["DFT, in supercells of 120 to 224 sites, with the screened hybrid HSE06, r²SCAN with 1/ε∞ of exact exchange (DD-r²SCAN), the middle-range hybrid HISS and plain r²SCAN. Each has its own band edges and its own curves, along the line between the two charges' minima. A small v is a vacancy. These missed their lab check: 20 in HSE06, mostly in GaN, were too large by 0.17 eV on average (53% of their mean), as an offset and not a factor, though changes within a host were good to 28%."], "members": [{"member": "(+2/+1)", "note": "HSE06's, DD-r²SCAN's and r²SCAN's rest on an extended curve.", "HSE06": 1.45, "DD-r²SCAN": 1.52, "HISS": 1.63, "r²SCAN": 1.21}, {"member": "(+1/0)", "HSE06": 0.98, "DD-r²SCAN": 1.01, "HISS": 1.07, "r²SCAN": 0.87}, {"member": "(-2/-3)", "note": "HSE06's, DD-r²SCAN's, HISS's and r²SCAN's rest on an extended curve.", "HSE06": 1.12, "DD-r²SCAN": 1.17, "HISS": 1.22, "r²SCAN": 1.05}], "agreement": {"margin": 0.03, "all methods": {"on_each_member's_sign": {"disagree": 0}, "on_each_pair's_order": {"disagree": 0}}, "DD-r²SCAN against HSE06": {"on_each_member's_sign": {"disagree": 0}, "on_each_pair's_order": {"disagree": 0}, "mean_difference": 0.05, "mean_absolute_difference_as_percent_of_the_mean_size": 4.2, "mean_absolute_difference_in_changes_between_members_as_percent_of_their_mean_size": 8.5}, "HISS against HSE06": {"on_each_member's_sign": {"disagree": 0}, "on_each_pair's_order": {"disagree": 0}, "mean_difference": 0.123, "mean_absolute_difference_as_percent_of_the_mean_size": 10.4, "mean_absolute_difference_in_changes_between_members_as_percent_of_their_mean_size": 19.1}, "r²SCAN against HSE06": {"on_each_member's_sign": {"disagree": 0}, "on_each_pair's_order": {"disagree": 0}, "mean_difference": -0.14, "mean_absolute_difference_as_percent_of_the_mean_size": 11.8, "mean_absolute_difference_in_changes_between_members_as_percent_of_their_mean_size": 36.2}}}, {"quantity": "the classical barrier to capturing an electron, in eV, where the level is in the gap and the curves give one under 2.5", "methods_and_checks": ["DFT, in supercells of 120 to 224 sites, with the screened hybrid HSE06, r²SCAN with 1/ε∞ of exact exchange (DD-r²SCAN), the middle-range hybrid HISS and plain r²SCAN. Each has its own band edges and its own curves, along the line between the two charges' minima. A small v is a vacancy. These missed their lab check: half of 16 in HSE06 were 0.12 to 2.3 eV where the measured activation energy is under 0.09, so a high one doesn't show that the real capture is slow."], "members": [{"member": "(+2/+1)"}, {"member": "(+1/0)", "note": "HSE06's, DD-r²SCAN's and HISS's rest on an extended curve."}, {"member": "(-2/-3)", "note": "DD-r²SCAN's and r²SCAN's rest on an extended curve.", "HSE06": 0.08, "DD-r²SCAN": 0.03, "HISS": 0.09}]}, {"quantity": "the classical barrier to capturing a hole, in eV, where the level is in the gap and the curves give one under 2.5", "methods_and_checks": ["DFT, in supercells of 120 to 224 sites, with the screened hybrid HSE06, r²SCAN with 1/ε∞ of exact exchange (DD-r²SCAN), the middle-range hybrid HISS and plain r²SCAN. Each has its own band edges and its own curves, along the line between the two charges' minima. A small v is a vacancy. These missed their lab check: half of 16 in HSE06 were 0.12 to 2.3 eV where the measured activation energy is under 0.09, so a high one doesn't show that the real capture is slow."], "members": [{"member": "(+2/+1)", "note": "HSE06's, DD-r²SCAN's and r²SCAN's rest on an extended curve.", "HSE06": 0.07, "DD-r²SCAN": 0.02, "HISS": 0.02}, {"member": "(+1/0)"}, {"member": "(-2/-3)", "note": "HSE06's is over 2.5."}]}]}